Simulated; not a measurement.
{"formula": "In2ZrF6", "space_group": "C2/m", "property": "surface energy and band edges", "of": {"face": "(1 1 -2)", "termination": "In (out of In2Zr), with F at 1.36 Å, F at 2.36 Å, F at 2.50 Å, InZr (out of In2Zr) at 3.09 Å and F at 3.76 Å beneath it as cut"}, "method": {"name": "r²SCAN+rVV10 on a slab", "program": "dft"}, "notes": ["The cut isn't flat, but goes round some atoms.", "The cut breaks 7.5 In–F (2.49 to 2.50 Å) bonds per nm², for the two new faces together.", "The slab is bare and stoichiometric. A learned potential (PET-OMat) chose its cut and starting positions, from which r²SCAN+rVV10 relaxed it, with its middle held.", "The remaining notes are on the crystal's structure and ground state.", "The gap of a halide in r²SCAN+rVV10 is typically 25 to 35% too narrow, by our tests."], "caution": "Some of these results are doubtful; see the notes after them.", "structure": {"cell": {"a": 6.785, "b": 7.546, "c": 6.791, "beta": 109.5}, "sites": [["In", "4i", 0.3603, 0, 0.6683], ["Zr", "2a", 0, 0, 0], ["F", "4i", 0.3088, 0, 0.0281], ["F", "8j", 0.0492, 0.1864, 0.2216]], "relaxed_in": "r²SCAN+rVV10", "starting_structure": "a calculated one from the Alexandria database", "slab": {"atoms": 54, "thickness_A": 18.3, "surface_cell": {"a": 5.07, "b": 10.85, "gamma": 76.8}}}, "values": {"surface_energy_J_per_m2": null, "ionisation_energy_eV": null, "electron_affinity_eV": null}, "ground_state": {"method": "r²SCAN+rVV10", "program": "dft", "energy_above_hull_meV_per_atom": 68, "magnetic_order": "none"}, "notes_on_the_results": {"notes": ["More than 3.5 Å below the face, neighbouring atoms move 0.6 Å against each other as the slab relaxes, so it may no longer be a piece of this crystal. So its figures are unreliable, and none is given as a value."], "on_the_method": {"known_error": "None applies, since it gives no value."}}, "run_times": {"this_property": ["The learned potential PET-OMat, first guess at the structure, which DFT may not use (9 atoms): 10 s on 4 vCPUs (AMD EPYC).", "The learned potential PET-OMat, screening and relaxations of candidate slabs, 3 runs (at most 128 atoms): from 63 s (1 face) to 6.5 min (14 faces) on 16 vCPUs (AMD EPYC), summing to 9.4 min.", "r²SCAN+rVV10 relaxation in a fixed cell, 7 runs (cell with vacuum): from 15 s (27 atoms, 16 k-points, 6 steps) to 90 s (54 atoms, 8 k-points, 12 steps) on 16 vCPUs (AMD EPYC), summing to 4.4 min.", "r²SCAN+rVV10 single point, 7 runs (cell with vacuum): from 9 s (27 atoms, 16 k-points) to 27 s (54 atoms, 8 k-points) on 16 vCPUs (AMD EPYC), summing to 2.0 min.", "r²SCAN+rVV10 single point, 5 runs: from 7 s (9 atoms, 4×4×4 k-mesh) to 18 s (27 atoms, 6 k-points, cell with vacuum) on 4 vCPUs (AMD EPYC), summing to 57 s.", "r²SCAN+rVV10 single point with band energies, 3 runs (cell with vacuum): from 23 s (36 atoms, 16 k-points, bands at 24 k-points) to 50 s (54 atoms, 8 k-points, bands at 22 k-points) on 16 vCPUs (AMD EPYC), summing to 1.7 min.", "r²SCAN+rVV10 single point with band energies, 2 runs (9 atoms, bands at 1 k-point): 6 s (45 k-points) and 7 s (63 k-points) on 4 vCPUs (AMD EPYC).", "HSE06 single point with band energies (9 atoms, 63 k-points, bands at 5 k-points): 19 s on 16 vCPUs (AMD EPYC).", "HSE06 single point, 2 runs (27 atoms, cell with vacuum): 23 s (9 k-points) and 33 s (6 k-points) on 16 vCPUs (AMD EPYC).", "Together these used 5.1 vCPU-hours.", "These runs were for 4 cuts of its faces together."]}}